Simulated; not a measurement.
{"formula": "MgCdS2", "space_group": "P-4m2", "property": "Seebeck coefficient against doping and temperature", "of": {"carriers": "holes"}, "method": {"name": "Boltzmann equation at a constant relaxation time, on r²SCAN's bands with spin–orbit coupling", "program": "The DFT code and BoltzTraP2 26.3.1"}, "notes": ["BoltzTraP2 interpolated the bands from 215 k-points that symmetry leaves distinct, and misses further points near the edges by about 1 meV.", "Each mass is that of one parabolic band with as many holes and the same conductivity or Seebeck coefficient.", "The values without an axis are for grains of all orientations side by side.", "While one sign of carrier conducts, the coefficient depends on how the relaxation time changes with energy, and not on its length. The second set of values has scattering in proportion to the density of states, which in doped crystals missed measurements by more, nearly always falling short, and sometimes had the wrong sign.", "Doping only moves the Fermi level in the static crystal's bands, which is crude at 10²¹ per cm³. Phonon drag and polarons are left out, and whether the crystal can be so doped or so heated isn't calculated.", "The remaining notes are on the crystal's structure and ground state.", "The gap in r²SCAN is typically 20 to 30% too narrow, by our tests."], "caution": "Some of these results are doubtful; see the notes after them.", "structure": {"cell": {"a": 4.087, "c": 5.743}, "sites": [["Mg", "1a", 0, 0, 0], ["Cd", "1c", 0.5, 0.5, 0.5], ["S", "2g", 0, 0.5, 0.2367]], "relaxed_in": "r²SCAN", "starting_structure": "a calculated one from the Alexandria database"}, "values": {"net_doping_per_cm3": [1e+18, 1e+19, 1e+20, 1e+21], "seebeck_coefficient_microvolt_per_K": {"300 K": [602, 406, 224, 95], "600 K": [728, 530, 336, 166], "900 K": [793, 595, 398, 213]}, "seebeck_coefficient_with_scattering_by_density_of_states_microvolt_per_K": {"300 K": [489, 297, 137, 48], "600 K": [627, 430, 241, 97], "900 K": [703, 505, 311, 142]}, "seebeck_coefficient_by_axis_microvolt_per_K": {"a": {"300 K": [601, 405, 222, 93], "600 K": [727, 529, 335, 167], "900 K": [797, 598, 402, 218]}, "c": {"300 K": [605, 409, 229, 99], "600 K": [730, 532, 338, 161], "900 K": [785, 587, 390, 200]}}, "conductivity_over_relaxation_time_1e18_per_ohm_m_s": {"300 K": [0.022, 0.22, 2.2, 20], "600 K": [0.021, 0.21, 2.0, 20], "900 K": [0.019, 0.19, 1.9, 19]}, "conductivity_over_relaxation_time_by_axis_1e18_per_ohm_m_s": {"a": {"300 K": [0.024, 0.24, 2.4, 21], "600 K": [0.022, 0.22, 2.2, 21], "900 K": [0.021, 0.21, 2.1, 20]}, "c": {"300 K": [0.018, 0.18, 1.8, 18], "600 K": [0.018, 0.18, 1.8, 17], "900 K": [0.016, 0.16, 1.6, 16]}}, "fermi_level_below_the_valence_band_top_eV": {"300 K": [-0.1, -0.04, 0.03, 0.14], "600 K": [-0.28, -0.16, -0.04, 0.12], "900 K": [-0.49, -0.31, -0.13, 0.08]}, "conductivity_mass_in_electron_masses": {"300 K": [1.3, 1.3, 1.3, 1.4], "600 K": [1.4, 1.4, 1.4, 1.4], "900 K": [1.5, 1.5, 1.5, 1.5]}, "seebeck_mass_in_electron_masses": {"300 K": [2.3, 2.4, 2.5, 3.4], "600 K": [3.1, 3.1, 3.1, 3.5], "900 K": [3.4, 3.4, 3.4, 3.6]}, "highest_power_factor_over_relaxation_time_1e10_W_per_m_K2_s": {"300 K": 18, "600 K": 54, "900 K": 84}, "doping_at_that_power_factor_per_cm3": {"300 K": 1e+21, "600 K": 1e+21, "900 K": 1e+21}, "seebeck_coefficient_at_that_power_factor_microvolt_per_K": {"300 K": 95, "600 K": 166, "900 K": 213}, "with_a_coefficient_of_at_least_100_microvolt_per_K": {"highest_power_factor_over_relaxation_time_1e10_W_per_m_K2_s": {"300 K": 18}, "doping_at_that_power_factor_per_cm3": {"300 K": 9e+20}, "seebeck_coefficient_at_that_power_factor_microvolt_per_K": {"300 K": 101}}, "gap_of_these_bands_eV": 2.61}, "ground_state": {"method": "r²SCAN", "program": "dft", "energy_above_hull_meV_per_atom": 17, "magnetic_order": "none"}, "notes_on_the_results": {"notes": ["The bands have a gap of 2.61 eV, against a gap of 2.63 eV without spin–orbit coupling.", "Within 0.3 eV of their top, the valence bands have maxima at Γ (one valley), at Γ (one valley, 0.03 eV lower) and at Γ (one valley, 0.17 eV lower).", "The highest power factor is sought among the dopings of 10¹⁷ to 10²¹ per cm³ that give the coefficient the carriers' own sign, and leave the Fermi level within 0.5 eV of the gap. At 300, 600 and 900 K it is still rising at one of those limits. At 300 K its coefficient is under 100 μV/K in size, so the carriers' own conduction of heat would leave a poor thermoelectric.", "The remaining notes are on the crystal's structure and ground state.", "Learned potentials relaxed some other structures of this formula and put them higher, and DFT didn't calculate them, so one may still be lower."], "on_the_method": {"known_error": "In our only tests with gaps over 1 eV in r²SCAN, on three oxides and TiCoSb, whose gaps reach 2.2 eV, it fell short of all 14 measured coefficients, typically by a third."}}, "run_times": {"this_property": ["r²SCAN+SOC single point with band energies, 2 runs (4 atoms, 96 k-points): 17 s (bands at 50 k-points) and 21 s (bands at 75 k-points) on 4 vCPUs (AMD EPYC).", "r²SCAN+SOC single point with band energies (4 atoms, 96 k-points, bands at 118 k-points): 8 s on 16 vCPUs (AMD EPYC).", "BoltzTraP2, band interpolation and Boltzmann transport (4 atoms, 10 bands, 215 irreducible k-points): 7 s on 4 vCPUs (AMD EPYC).", "BoltzTraP2, band interpolation and search for valleys (4 atoms, 10 bands, 215 irreducible k-points): 4 s on 4 vCPUs (AMD EPYC).", "Together these used 5.4 vCPU-minutes."]}}